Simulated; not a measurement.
{"formula": "ZnTe", "space_group": "F-43m", "property": "a dopant's or impurity's charge states, levels and formation energy", "of": {"defect": "interstitial Ta"}, "series": ["Guests between the atoms in ZnTe (F-43m)", "Ta between the atoms in different crystals"], "results": {"r²SCAN+rVV10": {"method": {"name": "r²SCAN+rVV10 supercell at one k-point, searched from several starting structures in PBEsol, with more supplied afterwards, corrected for its size, and set against HSE06's band edges, with the energies of the states that are stable or nearly so from a larger supercell of 128 atoms", "program": "VASP 6.6.1 for the supercells and the alignment of the band edges, and our DFT code for the host's permittivities, gap in HSE06 and competing phases, with our own scripts for the search, the relaxations and the size correction", "known_error": "As it's run here, against 10 measured levels of interstitials (all in Si or Ge), this method was 0.08 eV off on average, or 7% of the gap (18% at worst), where guessing mid-gap is 27% off. Any that it didn't find in the gap (2) count as at its edge. That passed our mark. As it's run here, against 33 measured levels of 4d and 5d metals on a site (21 in Si or Ge), this method was 0.18 eV off on average, or 14% of the gap (35% at worst), and mostly too high, where guessing mid-gap is 26% off. Any that it didn't find in the gap (5) count as at its edge. That passed our mark. The tests of the method as it's run here weren't blind: the calculation, and our rules for which values count, were refined after results on those cases had been seen, though nothing was fitted to them. Formation energies were checked only for 8 interstitial 3d metals in Si, and were 0.43 eV (16%) from measured ones on average, and mostly too low.", "formation_energies": "They are VASP's, all lowered by 0.07 eV, which is our DFT code's difference from it on single points at a charge of +2, each with its own elements. That is because VASP's PAW files here are lighter."}, "values": {"host_band_gap_in_HSE06_eV": 2.32, "stable_charges": [2, 1, 0, -1], "transition_levels": [{"charges": "+2/+1", "above_valence_band_eV": 1.27, "below_conduction_band_eV": 1.05}, {"charges": "+1/0", "above_valence_band_eV": 1.77, "below_conduction_band_eV": 0.56}, {"charges": "0/-1", "above_valence_band_eV": 1.85, "below_conduction_band_eV": 0.48}], "formation_energy_with_fermi_level_at_valence_band_top_eV": {"+4": 2.57, "+3": 1.85, "+2": 1.75, "+1": 3.02, "0": 4.79, "-1": 6.64}, "formation_energy_with_fermi_level_in_mid_gap_eV": 4.07, "growth_for_these_energies": {"favours_the_defect": "most", "chemical_potentials_from_elements_at_0_K_eV": {"Ta": 0.0}, "in_equilibrium_with": ["solid Ta₆Zn₇ from the Materials Project", "solid Ta₂₁Te₁₃ from the Materials Project"]}, "unpaired_electrons": {"+2": 3, "+1": 2, "0": 1, "-1": 2}, "capture_of_a_carrier": {"charge_before": 1, "captures": "hole", "zero_phonon_line_eV": 1.27, "relaxation_energy_eV": 0.25, "mean_phonon_energy_meV": 17, "huang_rhys_factor": 14.7, "classical_barrier_to_nonradiative_capture_eV": 1.06, "emission_peak_if_radiative_eV": 1.03, "emission_width_at_300_K_eV": 0.27}}, "bader_charges": {"method": "Bader's partition of r²SCAN+rVV10's density in our DFT code, on VASP's structures and spins, in units of e. They are usually much smaller than formal charges.", "by_the_cell's_charge": {"+2": {"guest": 1.04, "nearest_neighbours": [{"element": "Zn", "count": 4, "mean_charge": 0.53, "in_the_perfect_crystal": 0.6}, {"element": "Te", "count": 6, "mean_charge": -0.62, "in_the_perfect_crystal": -0.6}]}, "+1": {"guest": 0.88, "nearest_neighbours": [{"element": "Zn", "count": 4, "mean_charge": 0.5, "in_the_perfect_crystal": 0.6}, {"element": "Te", "count": 6, "mean_charge": -0.63, "in_the_perfect_crystal": -0.6}]}, "0": {"guest": 0.76, "nearest_neighbours": [{"element": "Zn", "count": 4, "mean_charge": 0.45, "in_the_perfect_crystal": 0.6}, {"element": "Te", "count": 6, "mean_charge": -0.64, "in_the_perfect_crystal": -0.6}]}, "−1": {"guest": 1.01, "nearest_neighbours": [{"element": "Zn", "count": 2, "mean_charge": 0.12, "in_the_perfect_crystal": 0.6}, {"element": "Te", "count": 4, "mean_charge": -0.65, "in_the_perfect_crystal": -0.6}]}}}, "second_code": {"method": "Our DFT code repeated the stable states in r²SCAN+rVV10 as single points on VASP's structures and spins, with its own PAW files and its own energies of the elements. It then searched each for a lower electronic state, with the spin free and the atoms held. The structures, the band edges, any change in a larger supercell and any hydrogen-like estimate are taken from the first calculation, so those aren't checked.", "levels_above_valence_band": {"(+2/+1)": {"VASP_eV": 1.27, "dft_eV": 1.29, "difference_as_percent_of_the_gap": 0.7}, "(+1/0)": {"VASP_eV": 1.77, "dft_eV": 1.78, "difference_as_percent_of_the_gap": 0.5}, "(0/−1)": {"VASP_eV": 1.85, "dft_eV": 1.86, "difference_as_percent_of_the_gap": 0.6}}, "formation_energy_from_the_elements_in_mid_gap": {"VASP_eV": 4.14, "dft_eV": 4.07, "difference_as_percent": -1.7}, "search_by_charge": {"+2": "It found no state more than 0.05 eV lower.", "+1": "It found no state more than 0.05 eV lower.", "0": "It found no state more than 0.05 eV lower.", "−1": "It found no state more than 0.05 eV lower."}}}, "HSE06": {"method": {"name": "HSE06 supercell at one k-point, with the atoms relaxed from where r²SCAN+rVV10 left them after a search in PBEsol, and from the structures that were supplied afterwards, and corrected for its size, with r²SCAN+rVV10's changes of energy in a larger supercell of 128 atoms", "program": "Our DFT code, after the semilocal runs in VASP 6.6.1, with our own scripts for the search, the relaxations and the size correction", "known_error": "As it's run here, against 9 measured levels of interstitials (all in Si or Ge), this method was 0.13 eV off on average, or 12% of the gap (28% at worst), where guessing mid-gap is 26% off. Any that it didn't find in the gap (2) count as at its edge. That missed our pass mark, since it lacked over a fifth of the levels. It gave no value for 1 more. As it's run here, against 33 measured levels of 4d and 5d metals on a site (21 in Si or Ge), this method was 0.12 eV off on average, or 10% of the gap (32% at worst), and mostly too high, where guessing mid-gap is 26% off. Any that it didn't find in the gap (6) count as at its edge. That passed our mark. The tests of the method as it's run here weren't blind: the calculation, and our rules for which values count, were refined after results on those cases had been seen, though nothing was fitted to them."}, "values": {"host_band_gap_eV": 2.32, "stable_charges": [2, 1, 0, -1], "transition_levels": [{"charges": "+2/+1", "above_valence_band_eV": 1.36, "below_conduction_band_eV": 0.97}, {"charges": "+1/0", "above_valence_band_eV": 1.89, "below_conduction_band_eV": 0.44}, {"charges": "0/-1", "above_valence_band_eV": 1.96, "below_conduction_band_eV": 0.36}], "capture_of_a_carrier": {"charge_before": 1, "captures": "hole", "zero_phonon_line_eV": 1.36, "relaxation_energy_eV": 0.25, "mean_phonon_energy_meV": 18, "huang_rhys_factor": 14.1, "classical_barrier_to_nonradiative_capture_eV": 1.21, "emission_peak_if_radiative_eV": 1.11, "emission_width_at_300_K_eV": 0.27}}}, "DD-RSH-CAM": {"method": {"name": "DD-RSH-CAM supercell at one k-point, with the atoms relaxed from where r²SCAN+rVV10 left them after a search in PBEsol, and from the structures that were supplied afterwards, and corrected for its size, with r²SCAN+rVV10's changes of energy in a larger supercell of 128 atoms", "program": "Our DFT code, after the semilocal runs in VASP 6.6.1, with our own scripts for the search, the relaxations and the size correction", "known_error": "As it's run here, against 9 measured levels of interstitials (all in Si or Ge), this method was 0.23 eV off on average, or 20% of the gap (54% at worst), and mostly too high, where guessing mid-gap is 26% off. Any that it didn't find in the gap (2) count as at its edge. That missed our pass mark, since it lacked over a fifth of the levels. It gave no value for 1 more. As it's run here, against 31 measured levels of 4d and 5d metals on a site (21 in Si or Ge), this method was 0.17 eV off on average, or 13% of the gap (32% at worst), and mostly too high, where guessing mid-gap is 25% off. Any that it didn't find in the gap (6) count as at its edge. That passed our mark. It gave no value for 2 more. The tests of the method as it's run here weren't blind: the calculation, and our rules for which values count, were refined after results on those cases had been seen, though nothing was fitted to them."}, "values": {"host_band_gap_eV": 2.81, "stable_charges": [2, 1, 0, -1], "transition_levels": [{"charges": "+2/+1", "above_valence_band_eV": 1.59, "below_conduction_band_eV": 1.22}, {"charges": "+1/0", "above_valence_band_eV": 2.13, "below_conduction_band_eV": 0.68}, {"charges": "0/-1", "above_valence_band_eV": 2.28, "below_conduction_band_eV": 0.52}], "capture_of_a_carrier": {"charge_before": 1, "captures": "hole", "zero_phonon_line_eV": 1.59, "relaxation_energy_eV": 0.24, "mean_phonon_energy_meV": 18, "huang_rhys_factor": 13.2, "classical_barrier_to_nonradiative_capture_eV": 1.89, "emission_peak_if_radiative_eV": 1.35, "emission_width_at_300_K_eV": 0.27}}}}, "agreement": "The functionals r²SCAN+rVV10, HSE06 and DD-RSH-CAM agree that this defect can turn positive (a donor level) or negative (an acceptor level), and that it is stable at a charge of +2, +1, 0 and −1. A level counts here however deep it is, and needn't dope the crystal. Of the levels that can be compared, (+1/0) differs most: r²SCAN+rVV10, HSE06 and DD-RSH-CAM put it 76%, 81% and 76% of the way up their gaps, and differ by 5% of the gap. These results aren't independent: they share the structures that were supplied, the hybrids otherwise start from r²SCAN+rVV10's structures and spins, or from each other's, and try no other charge, and r²SCAN+rVV10 takes HSE06's band edges.", "formation_energy_from_the_elements_in_mid_gap": {"about": "The guest comes from its element at 0 K, and any atom that it replaces returns to its own, so no compound limits their chemical potentials. The Fermi level is in the middle of HSE06's gap, and each method has its own lowest charge there. The elements have r²SCAN's structures and magnetic orders in each method, but for weak moments and moves worth under 0.05 eV, and any change that r²SCAN found in a larger supercell is added in each. Unless it's noted otherwise, the r²SCAN and rev-vdW-DF2 values are VASP's, shifted by our DFT code's difference from it on single points in r²SCAN. The HSE06 value comes from the same code and supercells as its levels, with no dispersion forces. The rev-vdW-DF2 value comes from single points in VASP on r²SCAN's structures and spins, at each charge within 0.5 eV of the lowest in r²SCAN. HSE06's and rev-vdW-DF2's formation energies haven't been checked against measurements. The charge in mid-gap is +2 in r²SCAN+rVV10, +2 in HSE06, +1 in rev-vdW-DF2. HSE06's value rests on elemental Ta, and a hybrid is poorly suited to a metal with partly filled d bands.", "r²SCAN+rVV10": {"program": "VASP, shifted towards our DFT code", "charge": 2, "energy_eV": 4.07}, "HSE06": {"program": "our DFT code", "charge": 2, "energy_eV": 4.04, "by_charge_with_fermi_level_at_valence_band_top_eV": {"+2": 1.71, "+1": 3.07, "0": 4.96, "−1": 6.92}}, "rev-vdW-DF2": {"program": "VASP, shifted towards our DFT code", "charge": 1, "energy_eV": 4.33}, "agreement": {"on_the_sign": "they agree", "spread_eV": 0.29, "spread_as_percent_of_the_mean_size": 7}}, "explaining_quantities": {"about": "These are for the first supercell, and the charges that came out stable, except those whose energy is only an estimate. Each functional relaxes from the last one's structure, and stops once it's predicted to gain under 8 meV more (16 in r²SCAN, after its first step), so distances may be a few hundredths of an Å off its own minimum, or still the last one's. One k-point can split bonds that should be equal, by as much as 6% for a soft centre in a narrow gap, and so a splitting of that size doesn't show a real distortion. A guest's move off its site may be false too. Orbitals are Kohn–Sham ones at the supercell's one k-point, which misses the band edges, and count from that functional's own valence-band top with no correction for the cell's charge, so they aren't transition levels. The nearest atoms needn't all be bonded.", "host_band_edges_on_r²SCAN+rVV10's_structure_with_the_mean_potentials_aligned": {"r²SCAN+rVV10": {"valence_band_top_eV": 0.0, "conduction_band_bottom_eV": 1.84}, "HSE06": {"valence_band_top_eV": -0.28, "conduction_band_bottom_eV": 2.05}}, "host_static_permittivity_in_r²SCAN_principal_values": [10.3, 10.3, 10.3], "r²SCAN+rVV10": {"moments_and_shares": "within VASP's atomic spheres", "by_charge": {"+2": {"nearest_atoms_Å": {"Zn": [2.81, 2.81, 2.81, 2.81], "Te": [3.04, 3.04, 3.04, 3.04, 3.04, 3.05]}, "largest_move_of_a_host_atom_Å": 0.18, "the_cell's_moment_μB": 3, "moment_on_the_guest_μB": 1.65, "highest_filled_orbital": {"eV": 0.22, "percent_on_the_guest": 57}, "lowest_empty_orbital": {"eV": 1.59, "percent_on_the_guest": 53}}, "+1": {"nearest_atoms_Å": {"Zn": [2.65, 2.73, 2.84, 2.85], "Te": [3.02, 3.03, 3.04, 3.07, 3.07, 3.15]}, "largest_move_of_a_host_atom_Å": 0.19, "the_cell's_moment_μB": 2, "moment_on_the_guest_μB": 1.1, "highest_filled_orbital": {"eV": 1.2, "percent_on_the_guest": 54}, "lowest_empty_orbital": {"eV": 1.79, "percent_on_the_guest": 50}}, "0": {"nearest_atoms_Å": {"Zn": [2.62, 2.62, 2.83, 2.84], "Te": [3.0, 3.08, 3.09, 3.09, 3.1, 3.13]}, "largest_move_of_a_host_atom_Å": 0.2, "the_cell's_moment_μB": 1, "moment_on_the_guest_μB": 0.58, "highest_filled_orbital": {"eV": 1.48, "percent_on_the_guest": 52}, "lowest_empty_orbital": {"eV": 2.1, "percent_on_the_guest": 51}}, "-1": {"no_atom_moved_in_this_functional": true, "nearest_atoms_Å": {"Zn": [2.58, 2.61], "Te": [2.74, 2.77, 2.8, 2.85]}, "largest_move_of_a_host_atom_Å": 2.74, "the_cell's_moment_μB": 2, "moment_on_the_guest_μB": 1.15, "highest_filled_orbital": {"eV": 1.19, "percent_on_the_guest": 62}, "lowest_empty_orbital": {"eV": 2.12, "percent_on_the_guest": 53}}}}, "HSE06": {"moments_and_shares": "Hirshfeld's and Voronoi's, in our DFT code", "by_charge": {"+2": {"nearest_atoms_Å": {"Zn": [2.83, 2.83, 2.83, 2.83], "Te": [3.01, 3.01, 3.01, 3.01, 3.01, 3.02]}, "largest_move_of_a_host_atom_Å": 0.2, "the_cell's_moment_μB": 3, "moment_on_the_guest_μB": 1.99, "highest_filled_orbital": {"eV": 0.22, "percent_on_the_guest": 46}, "lowest_empty_orbital": {"eV": 2.18, "percent_on_the_guest": 38}}, "+1": {"nearest_atoms_Å": {"Zn": [2.65, 2.77, 2.87, 2.87], "Te": [3.0, 3.0, 3.01, 3.04, 3.05, 3.1]}, "largest_move_of_a_host_atom_Å": 0.21, "the_cell's_moment_μB": 2, "moment_on_the_guest_μB": 1.34, "highest_filled_orbital": {"eV": 1.33, "percent_on_the_guest": 42}, "lowest_empty_orbital": {"eV": 2.42, "percent_on_the_guest": 34}}, "0": {"nearest_atoms_Å": {"Zn": [2.63, 2.64, 2.85, 2.87], "Te": [2.97, 3.05, 3.06, 3.06, 3.06, 3.09]}, "largest_move_of_a_host_atom_Å": 0.22, "the_cell's_moment_μB": 1, "moment_on_the_guest_μB": 0.71, "highest_filled_orbital": {"eV": 1.64, "percent_on_the_guest": 40}, "lowest_empty_orbital": {"eV": 2.71, "percent_on_the_guest": 34}}, "-1": {"nearest_atoms_Å": {"Zn": [2.59, 2.63], "Te": [2.74, 2.77, 2.79, 2.84]}, "largest_move_of_a_host_atom_Å": 2.74, "the_cell's_moment_μB": 2, "moment_on_the_guest_μB": 1.46, "highest_filled_orbital": {"eV": 1.24, "percent_on_the_guest": 45}, "lowest_empty_orbital": {"eV": 2.67, "percent_on_the_guest": 39}}}}, "DD-RSH-CAM": {"moments_and_shares": "Hirshfeld's and Voronoi's, in our DFT code", "by_charge": {"+2": {"nearest_atoms_Å": {"Zn": [2.85, 2.85, 2.86, 2.86], "Te": [3.0, 3.0, 3.0, 3.0, 3.0, 3.0]}, "largest_move_of_a_host_atom_Å": 0.22, "the_cell's_moment_μB": 3, "moment_on_the_guest_μB": 2.04, "highest_filled_orbital": {"eV": 0.16, "percent_on_the_guest": 46}, "lowest_empty_orbital": {"eV": 2.52, "percent_on_the_guest": 37}}, "+1": {"nearest_atoms_Å": {"Zn": [2.67, 2.8, 2.88, 2.89], "Te": [2.98, 2.98, 3.0, 3.03, 3.03, 3.08]}, "largest_move_of_a_host_atom_Å": 0.23, "the_cell's_moment_μB": 2, "moment_on_the_guest_μB": 1.38, "highest_filled_orbital": {"eV": 1.45, "percent_on_the_guest": 43}, "lowest_empty_orbital": {"eV": 2.76, "percent_on_the_guest": 34}}, "0": {"nearest_atoms_Å": {"Zn": [2.65, 2.66, 2.87, 2.88], "Te": [2.96, 3.03, 3.04, 3.04, 3.05, 3.07]}, "largest_move_of_a_host_atom_Å": 0.23, "the_cell's_moment_μB": 1, "moment_on_the_guest_μB": 0.73, "highest_filled_orbital": {"eV": 1.76, "percent_on_the_guest": 41}, "lowest_empty_orbital": {"eV": 3.05, "percent_on_the_guest": 33}}, "-1": {"nearest_atoms_Å": {"Zn": [2.6, 2.64], "Te": [2.73, 2.76, 2.78, 2.83]}, "largest_move_of_a_host_atom_Å": 2.75, "the_cell's_moment_μB": 2, "moment_on_the_guest_μB": 1.49, "highest_filled_orbital": {"eV": 1.38, "percent_on_the_guest": 17}, "lowest_empty_orbital": {"eV": 3.03, "percent_on_the_guest": 39}}}}}, "structure": {"host": {"relaxed_in": "r²SCAN+rVV10", "relaxed_by": "our DFT code", "cell": {"a": 6.081}, "sites": [["Zn", "4a", 0, 0, 0], ["Te", "4c", 0.25, 0.25, 0.25]], "starting_structure": "a measured one from the Crystallography Open Database"}, "defect_in_r²SCAN+rVV10": {"supercell_vectors_Å": [[9.122, 0.0, -9.122], [0.0, 9.122, -9.122], [9.122, 9.122, 0.0]], "the_16_nearest_atoms_from_the_guest_by_charge_Å": {"+2": [["Zn", -1.61, 1.63, -1.62], ["Zn", 1.62, 1.63, 1.62], ["Zn", 1.63, -1.62, -1.63], ["Zn", -1.63, -1.62, 1.63], ["Te", 3.04, -0.01, -0.01], ["Te", -3.04, 0.0, 0.01], ["Te", 0.0, 3.04, 0.0], ["Te", -0.01, -0.01, 3.04], ["Te", 0.01, 0.0, -3.04], ["Te", 0.0, -3.05, 0.0], ["Zn", -1.56, -4.58, -1.56], ["Zn", -4.58, -1.55, -1.55], ["Zn", -1.55, -1.55, -4.58], ["Zn", 1.56, -4.58, 1.56], ["Zn", 4.58, -1.55, 1.56], ["Zn", 1.56, -1.55, 4.58]], "+1": [["Zn", 1.51, 1.58, 1.5], ["Zn", -1.54, 1.64, -1.54], ["Zn", -1.63, -1.65, 1.64], ["Zn", 1.65, -1.65, -1.64], ["Te", -3.02, -0.07, 0.01], ["Te", 0.0, -0.07, -3.03], ["Te", -0.01, -3.04, -0.02], ["Te", -0.05, -0.07, 3.06], ["Te", 3.07, -0.08, -0.05], ["Te", -0.02, 3.15, -0.01], ["Zn", -4.56, 1.5, 1.52], ["Zn", 1.53, 1.5, -4.56], ["Zn", 4.57, 1.51, -1.56], ["Zn", -1.56, 1.51, 4.57], ["Zn", 1.53, -4.58, 1.52], ["Zn", -4.56, -1.58, -1.54]], "0": [["Zn", -1.52, 1.52, -1.51], ["Zn", 1.52, 1.5, 1.52], ["Zn", -1.65, -1.6, 1.66], ["Zn", 1.67, -1.61, -1.65], ["Te", 0.01, -3.0, 0.0], ["Te", 0.08, -0.07, -3.08], ["Te", -3.09, -0.07, 0.07], ["Te", 3.09, -0.07, -0.06], ["Te", -0.06, -0.07, 3.09], ["Te", 0.01, 3.13, 0.01], ["Zn", -1.51, -4.55, -1.51], ["Zn", 1.53, -4.56, 1.52], ["Zn", -1.51, -1.56, -4.55], ["Zn", -4.55, -1.56, -1.51], ["Zn", 1.57, 1.49, -4.56], ["Zn", -4.56, 1.49, 1.57]], "-1": [["Zn", -1.5, -1.66, -1.3], ["Zn", 1.11, 1.69, -1.64], ["Te", -1.74, 1.59, -1.39], ["Te", 1.75, -1.7, -1.3], ["Te", 1.6, 1.36, 1.85], ["Te", -1.32, -1.65, 1.92], ["Zn", -3.16, -0.08, -2.77], ["Zn", -3.06, 2.91, 0.38], ["Zn", 0.23, -3.22, -2.79], ["Zn", 3.12, 2.95, 0.37], ["Zn", -2.93, -3.19, 0.52], ["Zn", 3.31, -0.22, -2.84], ["Zn", 0.08, 2.86, 3.36], ["Zn", -2.88, -0.16, 3.39], ["Zn", 3.13, -3.2, 0.32], ["Zn", 3.06, -0.17, 3.35]]}}}, "notes": {"on all the methods": ["Charges from +5 to −1 were calculated, in a supercell of 54 atoms whose images lie 12.9 Å apart. There, at one mean-value k-point, away from Γ, VASP relaxed 81 defect structures with PBEsol, and then, with r²SCAN+rVV10, the best at each charge that the defect held. A relaxation stops, often at its first step in the second functional, once it is predicted to gain under 4 meV more in the first or 8 meV in the second (16 after its first step), and that gain is counted. One that runs out of steps may have up to 50 meV left. The size correction (after Kumagai and Oba) uses a static permittivity of 10.3. Of the structures in PBEsol, 52 began from random places, at charges of +3, +2, +1, 0 and −1. Where PBEsol left other forms near the best there, the lowest few were relaxed in r²SCAN+rVV10 too. Last, one in PBEsol began from the best structure of a nearby charge. That stage found no clearly lower state that is counted. Since the first supercell's size can decide between close structures, one more of them, at a charge of 0, was relaxed in r²SCAN+rVV10 in a larger one too. No clearly lower state came of that. After all that, one more structure was supplied, since other runs of ours suggested a lower state or a further stable charge. At −1 there was one that we had reached by relaxations, at this charge or others, from a structure that our searches by DFT had found for another guest in this crystal. That one was relaxed in r²SCAN+rVV10 in the first supercell and, if it was sound there, in the larger one, which decides. That lowered r²SCAN+rVV10's own state by 0.40 eV at −1. Each form that we had reached so was also tried in PBEsol at any nearby charge where it seemed promising, and only the best were supplied.", "But for what was supplied, only its likeliest places and some random ones were calculated, so a lower one may have been missed.", "A guest that takes a host atom's site, and leaves that atom between the others, can count as this defect too, but the search often misses such forms. The values aren't compared with those of the two as separate defects, which may cost less.", "At a charge of −1 it has in effect taken one Zn's site in the first supercell, so the atom without a site is the host's.", "Only the nearest neighbours are listed, so longer bonds may be left out.", "Every value leaves out spin–orbit coupling, which in r²SCAN+rVV10 narrows the host's gap by 0.27 eV (15%). It is strong in the 5d shell of Ta, so any level or spin that involves that shell is less sure.", "The host was relaxed with its symmetry kept. On a coarser k-mesh that both codes took, VASP's gap with the supercell's PAW files differs from our DFT code's in HSE06 by −0.140 eV (−6.0%), and in DD-RSH-CAM by −0.109 eV (−3.9%). The conduction-band bottom is set by our DFT code's gap, so depths below it from VASP's cells would change by as much against VASP's own.", "DD-RSH-CAM's share of exact exchange comes from the electronic permittivity in r²SCAN, and wasn't made self-consistent. Fitted to the screening in the random-phase approximation on r²SCAN's bands, its inverse range is 1.19 Å⁻¹.", "The search can still miss a lower structure. In 91 settled defects of a random sample, twelve further random starting structures at each charge that they held lowered the least energy at some Fermi level by over 0.1 eV in 11, in r²SCAN's first supercell. The median of those falls was 0.4 eV (17% of the gap), and the largest 1.9 eV. Counting unstable charges too, 27 of 424 states fell by over 0.1 eV. This record's values include no such further random structures.", "To scale any error here, 0.1 eV is 4.3% of this crystal's gap in HSE06. The tests and other runs of ours that the methods' notes cite mostly used earlier builds of the programs."], "on r²SCAN+rVV10": ["Aligned by the mean electrostatic potential, HSE06's valence-band top lies 0.28 eV below r²SCAN+rVV10's, and its conduction-band bottom 0.21 eV above r²SCAN+rVV10's, whose gap is 1.84 eV with the supercell's settings. Unless it is said below, a deep level stays put while those edges move, so its depth changes by that edge's shift.", "With r²SCAN+rVV10, VASP also relaxed the states that are stable or nearly so in a larger supercell, of 128 atoms whose images lie 17.2 Å apart, and corrected them likewise. That changed their energies by −0.07 eV at +3, −0.02 eV at +2, +0.02 eV at +1, +0.02 eV at 0 and +0.06 eV at −1. The results include those changes, while the structures and the relaxation that follows a capture are the first cell's. Any other charge takes the change of the nearest one that was repeated. Counting from the valence-band top, the first cell alone gave (+2/+1) at 1.24 eV; (+1/0) at 1.76 eV; (0/−1) at 1.81 eV.", "At a charge of +2, with three unpaired electrons and 82% of the atoms' spin on one Ta, it has 4 Zn at 2.81 Å and 6 Te at 3.04 Å. At a charge of +1, with two unpaired electrons and 81% of the atoms' spin on one Ta, it has 4 Zn at 2.65 to 2.85 Å and 6 Te at 3.02 to 3.15 Å. At a charge of 0, with one unpaired electron and 77% of the atoms' spin on one Ta, it has 4 Zn at 2.62 to 2.84 Å and 6 Te at 3.00 to 3.13 Å. At a charge of −1, with two unpaired electrons and 84% of the atoms' spin on one Ta, it has 2 Zn at 2.58 to 2.61 Å and 4 Te at 2.74 to 2.85 Å, and one Zn atom has moved 2.7 Å away from it.", "At a charge of +1 the defect can capture a hole from the valence-band top, which frees 1.27 eV. The atoms then move, by 3.2 amu^½ Å in mass-weighted distance, and give 0.25 eV to phonons, so the emission peaks at 1.03 eV. Of that relaxation, 0.09 eV is the correction for the cell's size, mostly for the ions' polarisation beyond it. The motion and its forces are only those within the cell. By the forces that set off that motion, the phonons' mean energy is 17 meV, and so the Huang–Rhys factor is 15. That makes the band 0.15 eV wide at half its height in the cold, and 0.27 eV at 300 K. The two states' parabolas cross 1.1 eV up, which is the classical barrier to capture without light. Any error in HSE06's gap passes into these energies. Stiff modes rule the phonons' mean energy, so the Huang–Rhys factor is a lower bound. This isn't the light of a transition within Ta's own d or f shells, which wasn't calculated. In our tests of an earlier version of this method in GaN, emission peaks were 0.15 to 0.9 eV too low, or 4 to 26% of its gap.", "Where Ta has a partly filled d or f shell, its levels are less sure, since r²SCAN misplaces such a shell.", "With the Fermi level at the valence-band top, the formation energy is 3.31 eV at a charge of +5. By these runs that charge is never stable, and in a larger cell the defect may not keep it.", "The size correction reaches 2.9 eV in the first supercell, so the energy at a charge of +4 and +3 is less sure. The charge 0 is stable by only 0.04 eV, which is within this method's error, so it may not be stable at all.", "The chemical potentials rest on energies at 0 K in r²SCAN+rVV10, by our DFT code, of the elements, the host and any competing phases, each relaxed within its symmetry and searched for lower magnetic states in small cells. Those phases were picked from lists of known and predicted crystals by earlier calculations and learned potentials' estimates, so one may have been missed. Unmeasured cells that seem to be only the host with a little of the guest weren't counted.", "The potentials depend on a compound of which our lists have no measured structure. If it isn't really so stable, the defect would usually cost less."], "on HSE06": ["Our DFT code then relaxed the perfect cell and eight of the defect's structures in HSE06, on the same lattice but without dispersion forces. The perfect cell's atoms hardly moved. The valence-band top is the perfect cell's highest level, moved by HSE06's step from its k-point to the true top, and the gap of 2.3 eV is HSE06's by our DFT code.", "At each structure's end our DFT code searched for a lower electronic state, with the net spin free. The atoms were held in that search, so it can miss a state that is lower only once they have moved. For the states that count it found none more than 0.03 eV lower.", "Last, this hybrid relaxed the defect straight from each supplied structure. At −1 that gave the state that counts, whose gain on relaxing is from there.", "With r²SCAN+rVV10, VASP also relaxed the states that are stable or nearly so in a larger supercell, of 128 atoms whose images lie 17.2 Å apart, and corrected them likewise. That changed their energies by −0.07 eV at +3, −0.02 eV at +2, +0.02 eV at +1, +0.02 eV at 0 and +0.06 eV at −1. HSE06 wasn't run in that cell, and its energies at those charges are given the same changes. Any other charge takes the change of the nearest one that was repeated.", "As the Fermi level rises through the gap, the defect's charge goes from +2 to +1, then 0, then −1. (+2/+1) lies 1.36 eV above the valence-band top and 0.97 eV below the conduction-band bottom. (+1/0) lies 1.89 eV above the valence-band top and 0.44 eV below the conduction-band bottom. (0/−1) lies 1.96 eV above the valence-band top and 0.36 eV below the conduction-band bottom.", "Counting from the valence-band top, the study from r²SCAN+rVV10's energies, in the same gap, has (+2/+1) at 1.27 eV; (+1/0) at 1.77 eV; (0/−1) at 1.85 eV.", "At a charge of +2, with three unpaired electrons and 66% of the atoms' spin on one Ta, it has 4 Zn at 2.83 Å and 6 Te at 3.01 Å. At a charge of +1, with two unpaired electrons and 67% of the atoms' spin on one Ta, it has 4 Zn at 2.65 to 2.87 Å and 6 Te at 3.00 to 3.10 Å. At a charge of 0, with one unpaired electron and 69% of the atoms' spin on one Ta, it has 4 Zn at 2.63 to 2.87 Å and 6 Te at 2.97 to 3.09 Å. At a charge of −1, with two unpaired electrons and 71% of the atoms' spin on one Ta, it has 2 Zn at 2.59 to 2.63 Å and 4 Te at 2.74 to 2.84 Å, and one Zn atom has moved 2.7 Å away from it.", "The defect's own relaxation in HSE06 gained 0.01 eV at +5, 0.04 eV at +4, 0.03 eV at +3, 0.03 eV at +2, 0.03 eV at +1, 0.01 eV at 0 and 0.01 eV at −1.", "At a charge of +1 the defect can capture a hole from the valence-band top, which frees 1.36 eV. The atoms then move, by 3.3 amu^½ Å in mass-weighted distance, and give 0.25 eV to phonons, so the emission peaks at 1.11 eV. Of that relaxation, 0.09 eV is the correction for the cell's size, mostly for the ions' polarisation beyond it. The motion and its forces are only those within the cell. By the forces that set off that motion, the phonons' mean energy is 18 meV, and so the Huang–Rhys factor is 14. That makes the band 0.16 eV wide at half its height in the cold, and 0.27 eV at 300 K. The two states' parabolas cross 1.2 eV up, which is the classical barrier to capture without light. Any error in HSE06's gap passes into these energies. Stiff modes rule the phonons' mean energy, so the Huang–Rhys factor is a lower bound. This isn't the light of a transition within Ta's own d or f shells, which wasn't calculated. This hybrid's light, as it's calculated here, wasn't checked against measurement.", "Where Ta has a partly filled d or f shell, its levels are less sure, since its starting structures and spins come mostly from semilocal functionals, and a hybrid too can misplace such a shell.", "The charge 0 is stable by only 0.04 eV, which is within this method's error, so it may not be stable at all."], "on DD-RSH-CAM": ["Our DFT code then relaxed the perfect cell and eight of the defect's structures in DD-RSH-CAM, on the same lattice but without dispersion forces. The perfect cell's atoms hardly moved. The valence-band top is the perfect cell's highest level, moved by DD-RSH-CAM's step from its k-point to the true top, and the gap of 2.8 eV is DD-RSH-CAM's by our DFT code. DD-RSH-CAM's share of exact exchange falls from 100% at short range to 13% at long range, which is the inverse of the crystal's electronic permittivity, and is half way between at 0.4 Å.", "At each structure's end our DFT code searched for a lower electronic state, with the net spin free. The atoms were held in that search, so it can miss a state that is lower only once they have moved. For the states that count it found none more than 0.03 eV lower.", "Last, this hybrid relaxed the defect straight from each supplied structure. At −1 that gave the state that counts, whose gain on relaxing is from there.", "With r²SCAN+rVV10, VASP also relaxed the states that are stable or nearly so in a larger supercell, of 128 atoms whose images lie 17.2 Å apart, and corrected them likewise. That changed their energies by −0.07 eV at +3, −0.02 eV at +2, +0.02 eV at +1, +0.02 eV at 0 and +0.06 eV at −1. DD-RSH-CAM wasn't run in that cell, and its energies at those charges are given the same changes. Any other charge takes the change of the nearest one that was repeated.", "As the Fermi level rises through the gap, the defect's charge goes from +2 to +1, then 0, then −1. (+2/+1) lies 1.59 eV above the valence-band top and 1.22 eV below the conduction-band bottom. (+1/0) lies 2.13 eV above the valence-band top and 0.68 eV below the conduction-band bottom. (0/−1) lies 2.28 eV above the valence-band top and 0.52 eV below the conduction-band bottom.", "Counting from the valence-band top, the study from r²SCAN+rVV10's energies, in HSE06's gap of 2.3 eV, has (+2/+1) at 1.27 eV; (+1/0) at 1.77 eV; (0/−1) at 1.85 eV. That puts (+2/+1) 1.05 eV, (+1/0) 0.56 eV and (0/−1) 0.48 eV below HSE06's conduction-band bottom.", "At a charge of +2, with three unpaired electrons and 68% of the atoms' spin on one Ta, it has 4 Zn at 2.86 Å and 6 Te at 3.00 Å. At a charge of +1, with two unpaired electrons and 69% of the atoms' spin on one Ta, it has 4 Zn at 2.67 to 2.89 Å and 6 Te at 2.98 to 3.08 Å. At a charge of 0, with one unpaired electron and 71% of the atoms' spin on one Ta, it has 4 Zn at 2.65 to 2.88 Å and 6 Te at 2.96 to 3.07 Å. At a charge of −1, with two unpaired electrons and 72% of the atoms' spin on one Ta, it has 2 Zn at 2.60 to 2.64 Å and 4 Te at 2.73 to 2.83 Å, and one Zn atom has moved 2.8 Å away from it.", "The defect's own relaxation in DD-RSH-CAM gained 0.02 eV at +5, 0.09 eV at +4, 0.07 eV at +3, 0.06 eV at +2, 0.06 eV at +1, 0.05 eV at 0 and 0.04 eV at −1.", "At a charge of +1 the defect can capture a hole from the valence-band top, which frees 1.59 eV. The atoms then move, by 3.2 amu^½ Å in mass-weighted distance, and give 0.24 eV to phonons, so the emission peaks at 1.35 eV. Of that relaxation, 0.09 eV is the correction for the cell's size, mostly for the ions' polarisation beyond it. The motion and its forces are only those within the cell. By the forces that set off that motion, the phonons' mean energy is 18 meV, and so the Huang–Rhys factor is 13. That makes the band 0.16 eV wide at half its height in the cold, and 0.27 eV at 300 K. The two states' parabolas cross 1.9 eV up, which is the classical barrier to capture without light. Any error in DD-RSH-CAM's gap passes into these energies. Stiff modes rule the phonons' mean energy, so the Huang–Rhys factor is a lower bound. This isn't the light of a transition within Ta's own d or f shells, which wasn't calculated. This hybrid's light, as it's calculated here, wasn't checked against measurement.", "Where Ta has a partly filled d or f shell, its levels are less sure, since its starting structures and spins come mostly from semilocal functionals, and a hybrid too can misplace such a shell.", "The charge 0 is stable by only 0.07 eV, which is within this method's error, so it may not be stable at all."]}, "run_times": ["HSE06 single point, with a search for lower states, in our DFT code, 2 runs (54 to 55 atoms): 269 to 291 s each on 8 vCPUs (AMD EPYC, Intel Xeon).", "HSE06 relaxation, with a search for lower states, in our DFT code, 8 runs (54 to 55 atoms): 138 to 1,252 s each on 8 vCPUs (AMD EPYC, Intel Xeon).", "HSE06 band edges of the host in our DFT code (2 atoms): 6 s on 16 vCPUs (AMD EPYC).", "DD-RSH-CAM single point, with a search for lower states, in our DFT code, 2 runs (54 to 55 atoms): 371 to 1,109 s each on 8 vCPUs (AMD EPYC, Intel Xeon).", "DD-RSH-CAM relaxation, with a search for lower states, in our DFT code, 8 runs (54 to 55 atoms): 108 to 2,110 s each on 8 vCPUs (AMD EPYC, Intel Xeon).", "DD-RSH-CAM band edges of the host in our DFT code (2 atoms): 7 s on 16 vCPUs (AMD EPYC).", "HSE06 relaxation, with a search for lower states, in our DFT code (55 atoms): 28 s on one H100.", "DD-RSH-CAM relaxation, with a search for lower states, in our DFT code (55 atoms): 36 s on one H100.", "HSE06 single point of a reference in our DFT code (1 atoms): 13 s on 8 vCPUs (AMD EPYC).", "r²SCAN+rVV10 single point, with a search for lower states, in our DFT code, 5 runs (54 to 55 atoms): 56 to 313 s each on 8 vCPUs (AMD EPYC, Intel Xeon).", "r²SCAN+rVV10 single point of a reference in our DFT code (1 atoms): 4 s on 8 vCPUs (AMD EPYC)."]}